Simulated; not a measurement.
{"material": "amorphous SiO₂/largely crystalline HfO₂ with an oxide layer of 50% Be and 50% Ho, at 10.9×10¹⁴ cations/cm²", "family": "thinner and thicker dipole layers between amorphous silica and largely crystalline hafnia", "design": {"dopant": "Ho", "codopant": "Be", "share": 50, "cations": 12}, "added_cations_1e14_per_cm2": {"Be": 5.44, "Ho": 5.44}, "method": "Learned potentials made this structure. NEP89 quenched the two films, and PET-MAD relaxed them, and then, with every mass set to 25 u, melted the middle of the stack at 5000 K, held it at 3200 K for 4.5 ps, cooled it to 1400 K in 9 ps and then to 100 K, and relaxed it. r²SCAN in our DFT code at 500 eV (PAW, Γ point, dipole correction) then relaxed it for up to 12 steps, towards 0.12 eV/Å. Atoms tagged 0 stayed where the potentials put them, and those tagged 2 moved as one body. The undoped stacks' and crystalline oxides' values were calculated beforehand in our DFT code, with the same PAW files. A threshold shift is the vacuum step of a blank, which is the same stack with a layer of HfO₂, less this stack's. The learned potential is poor for open 4f shells, so it melted Y in place of Ho, and only the DFT relaxation tells the two apart. There Ho is trivalent, with its 4f electrons held in the core, so their levels are left out of the gap. The blank's layer has as many cations as this one. What HSE06 adds to the blank is taken from a blank with eight. No cell was tested for whether bonds still join the silica to the hafnia.", "check_against_measurements": "At this dose the method failed its check. With La, Al and Y, mean shifts from the blank were 0.37 V off, where predicting no shift gives 0.29, though the three came out in the measured order. From the stack with no layer, which wasn't the check's zero, they were 0.20 V off. The measured values were interpolated or scaled from other doses, and the other elements and quantities are unchecked at this one. No measured shift was compared for Be. No measured shift was compared for Ho.", "limits": "There is no silicon channel, gate metal or fixed charge, and the layer was put at the interface by hand. The potentials have no explicit long-range electrostatics. PET-MAD's energies favour large dipoles more than r²SCAN's do, so it probably exaggerates differences between layers. The slab's free faces can set its gap. The melt's height is fixed by an assumed volume for each oxide, which the added thickness mostly repeats.", "note": "This is one small glass. Its step scatters from glass to glass by 0.6 to 1.2 V, depending on the layer, so only the mean of many is a prediction. A state's shares are as our DFT code divides it among the atoms, and another division would give other shares.", "caution": "Some of these results are doubtful; see the notes after them.", "zero_of_the_shifts": "The blank only adds HfO₂ to HfO₂, which should shift nothing, yet its vacuum step lies 0.41 ± 0.05 V from that of the stack with no layer, for an unknown cause. So the zero of these shifts is unsure by about that much, and those from the blank were mostly more negative than the measured ones. This layer's mean shift is negative from the blank and positive from the stack with no layer, so the calculation doesn't show which way it moves a threshold.", "threshold_shift_of_all_cells_V": {"mean": -0.375, "standard_error": 0.075, "cells": 128, "mean_from_the_stack_with_no_layer": 0.035}, "r2SCAN": {"vacuum_step_hafnia_less_silica_eV": 0.319, "slab_gap_eV": 3.87, "highest_filled_state_shares": {"Si": 0.0, "O": 0.95, "Hf": 0.04, "Ho": 0.01, "Be": 0.0}, "lowest_empty_state_shares": {"Si": 0.23, "O": 0.71, "Hf": 0.01, "Ho": 0.04, "Be": 0.01}, "threshold_shift_V": -1.634, "largest_force_left_eV_per_angstrom": 0.035, "dopants": {"Be": {"effective_coordination_number": 3.4, "oxygen_bond_angstrom": 1.611, "share_of_its_oxygens_on_Si": 0.07, "share_of_its_oxygens_on_Hf": 0.87}, "Ho": {"effective_coordination_number": 4.97, "oxygen_bond_angstrom": 2.236, "share_of_its_oxygens_on_Si": 0.15, "share_of_its_oxygens_on_Hf": 0.77}}, "Si_O_Si_bridges": 46, "oxygens_on_one_Si": 4, "O_O_bonds": 0}, "structure_from_the_learned_potentials": {"cell_angstrom": [10.5, 10.5, 29.0], "elements": "Si Si Si Si O Si O O O O O O O O Si O Si O O O O Si Si O Si O Si Si O Si O Si O O Si O O Si Si O Si O O O Si O Si O O O O O O O O Si O O O Si O O O O O O Si O O O Si O O O O Hf Hf Hf O O Hf O Hf O Hf O O Hf O O Hf Hf O O Hf Hf O O Hf Hf O O O O Hf O O Hf O Hf O O Hf O O O O O O O Hf O O O O Hf Hf O O O O O Hf Hf O O O O O O O O Hf Hf O Ho Ho O Be O Ho O Be O O Be O O Ho Be Ho O Be O O O O Ho Be O O", "tags": "101101010100101010011001100100000010100100011100110111110010110101011110122222222111122111122121111111221112212121212212111211212211122212122222111111111111111111111111111", "positions_angstrom": [[5.7, 9.933, 12.68], [0.029, 0.477, 6.102], [4.369, 1.167, 10.814], [1.46, 1.052, 9.774], [0.359, 4.674, 5.463], [9.524, 2.625, 10.893], [9.82, 3.483, 7.485], [8.934, 1.315, 11.652], [0.684, 6.24, 7.672], [7.005, 10.059, 11.769], [0.181, 1.954, 5.45], [3.672, 9.9, 7.754], [9.93, 7.545, 9.934], [10.15, 7.222, 5.474], [4.553, 3.854, 9.396], [7.643, 7.976, 5.552], [10.273, 6.231, 9.017], [6.54, 6.491, 7.35], [8.519, 3.264, 5.182], [4.775, 8.693, 12.198], [3.818, 6.489, 11.593], [5.299, 6.483, 8.362], [2.772, 0.63, 7.153], [5.044, 2.54, 10.246], [8.502, 10.284, 11.285], [7.267, 3.893, 7.404], [9.726, 9.904, 8.623], [3.306, 4.926, 11.719], [4.418, 3.445, 7.853], [9.18, 8.419, 5.978], [9.658, 9.838, 5.302], [4.358, 3.107, 6.283], [4.987, 6.878, 5.271], [2.139, 1.494, 8.381], [0.363, 5.114, 11.682], [1.559, 10.446, 6.31], [2.175, 8.132, 12.914], [0.732, 6.16, 6.042], [6.57, 6.749, 5.761], [5.175, 7.966, 9.009], [3.713, 6.039, 5.934], [9.44, 8.628, 7.597], [3.912, 6.239, 7.538], [4.937, 10.456, 9.907], [4.157, 9.222, 9.19], [4.52, 4.298, 12.587], [8.556, 4.02, 8.359], [9.779, 0.637, 7.546], [4.917, 0.9, 12.369], [7.795, 6.989, 11.622], [2.232, 6.563, 5.541], [0.441, 2.194, 10.26], [5.487, 5.236, 9.444], [9.419, 9.101, 11.952], [8.494, 3.155, 9.739], [9.282, 7.538, 11.463], [7.074, 5.351, 5.111], [8.817, 5.601, 8.682], [9.82, 3.878, 11.914], [9.993, 3.36, 5.873], [0.555, 5.277, 10.084], [2.734, 1.072, 10.825], [3.708, 4.437, 5.586], [0.628, 10.156, 9.499], [3.584, 1.677, 6.194], [1.815, 4.86, 12.359], [7.146, 3.866, 5.78], [3.222, 4.292, 10.218], [3.035, 8.678, 10.274], [8.518, 10.093, 9.67], [3.295, 8.066, 11.801], [5.812, 2.971, 5.549], [4.708, 4.309, 15.698], [0.737, 6.666, 23.836], [7.741, 6.666, 23.829], [4.24, 0.047, 22.358], [5.989, 2.712, 23.459], [7.74, 0.049, 22.36], [5.99, 4.182, 22.066], [9.492, 6.711, 21.873], [9.489, 2.711, 23.466], [5.546, 6.852, 14.427], [3.813, 7.501, 16.859], [7.681, 0.543, 20.248], [0.947, 9.444, 17.739], [5.991, 6.71, 21.873], [9.49, 4.183, 22.075], [6.487, 5.595, 15.862], [10.249, 8.251, 16.366], [4.247, 5.632, 20.212], [5.853, 0.329, 16.098], [7.74, 5.297, 22.356], [7.736, 3.859, 23.886], [0.753, 5.477, 20.232], [0.74, 5.299, 22.362], [8.49, 8.679, 17.058], [4.18, 0.221, 20.281], [8.02, 7.854, 18.858], [0.93, 4.192, 18.489], [2.523, 1.438, 19.715], [9.895, 5.597, 18.042], [6.348, 3.234, 18.754], [2.486, 1.463, 21.876], [2.489, 9.435, 22.075], [9.546, 1.109, 19.666], [0.317, 0.666, 16.144], [0.803, 0.172, 20.25], [0.738, 0.049, 22.362], [5.992, 1.459, 21.876], [9.071, 1.655, 16.111], [2.486, 6.714, 21.878], [2.546, 2.957, 17.994], [4.24, 5.298, 22.357], [4.135, 2.687, 19.96], [4.241, 6.664, 23.832], [7.418, 7.442, 15.869], [9.489, 9.434, 22.07], [4.24, 3.857, 23.884], [3.822, 7.94, 18.829], [5.99, 9.432, 22.069], [5.797, 1.461, 19.74], [8.653, 2.173, 18.053], [7.798, 5.641, 20.226], [0.739, 1.417, 23.837], [9.593, 10.072, 18.308], [9.46, 6.64, 19.689], [2.49, 2.711, 23.462], [7.932, 10.345, 16.18], [7.738, 9.108, 23.886], [0.736, 9.109, 23.887], [4.258, 1.322, 15.301], [0.024, 3.508, 16.805], [2.456, 6.823, 19.775], [2.488, 7.962, 23.463], [4.24, 9.106, 23.886], [0.74, 3.859, 23.889], [0.822, 7.943, 19.172], [7.74, 1.416, 23.836], [7.898, 4.447, 16.812], [4.239, 1.415, 23.831], [2.49, 4.184, 22.073], [9.489, 1.462, 21.879], [5.99, 7.96, 23.459], [9.489, 7.96, 23.459], [5.21, 8.787, 16.301], [2.248, 1.732, 16.195], [6.088, 6.094, 12.548], [1.997, 3.693, 15.109], [8.801, 4.301, 14.409], [5.441, 6.127, 17.564], [6.036, 6.956, 19.638], [6.938, 1.962, 15.385], [0.376, 3.877, 15.25], [2.862, 6.227, 15.469], [9.955, 5.291, 15.121], [6.088, 8.202, 15.069], [7.24, 4.674, 14.053], [6.116, 9.642, 14.19], [1.123, 7.296, 14.785], [9.47, 4.87, 16.695], [4.368, 4.196, 18.44], [9.531, 2.932, 14.605], [3.141, 4.717, 15.37], [2.351, 0.34, 18.008], [2.232, 8.592, 16.34], [5.659, 0.615, 17.972], [2.475, 5.601, 18.175], [5.391, 2.853, 14.199], [7.612, 3.354, 17.946], [10.277, 6.51, 12.331], [0.555, 2.614, 19.639]]}, "structure_after_r2SCAN": {"cell_angstrom": [10.5, 10.5, 29.0], "elements": "Si Si Si Si O Si O O O O O O O O Si O Si O O O O Si Si O Si O Si Si O Si O Si O O Si O O Si Si O Si O O O Si O Si O O O O O O O O Si O O O Si O O O O O O Si O O O Si O O O O Hf Hf Hf O O Hf O Hf O Hf O O Hf O O Hf Hf O O Hf Hf O O Hf Hf O O O O Hf O O Hf O Hf O O Hf O O O O O O O Hf O O O O Hf Hf O O O O O Hf Hf O O O O O O O O Hf Hf O Ho Ho O Be O Ho O Be O O Be O O Ho Be Ho O Be O O O O Ho Be O O", "tags": "101101010100101010011001100100000010100100011100110111110010110101011110122222222111122111122121111111221112212121212212111211212211122212122222111111111111111111111111111", "positions_angstrom": [[5.626, 9.993, 12.586], [0.029, 0.477, 6.102], [4.319, 1.204, 10.779], [1.432, 1.058, 9.768], [0.359, 4.674, 5.463], [9.489, 2.628, 10.88], [9.82, 3.483, 7.485], [8.876, 1.327, 11.631], [0.684, 6.24, 7.672], [6.919, 10.069, 11.649], [0.181, 1.954, 5.45], [3.672, 9.9, 7.754], [9.916, 7.59, 9.888], [10.15, 7.222, 5.474], [4.514, 3.89, 9.385], [7.643, 7.976, 5.552], [10.262, 6.257, 9.005], [6.54, 6.491, 7.35], [8.519, 3.264, 5.182], [4.656, 8.788, 12.116], [3.719, 6.572, 11.498], [5.299, 6.483, 8.362], [2.772, 0.63, 7.153], [4.982, 2.58, 10.227], [8.433, 10.304, 11.245], [7.267, 3.893, 7.404], [9.726, 9.904, 8.623], [3.238, 5.011, 11.623], [4.418, 3.445, 7.853], [9.18, 8.419, 5.978], [9.658, 9.838, 5.302], [4.358, 3.107, 6.283], [4.987, 6.878, 5.271], [2.139, 1.494, 8.381], [0.312, 5.151, 11.65], [1.559, 10.446, 6.31], [2.03, 8.222, 12.79], [0.732, 6.16, 6.042], [6.57, 6.749, 5.761], [5.17, 7.975, 8.998], [3.713, 6.039, 5.934], [9.44, 8.628, 7.597], [3.912, 6.239, 7.538], [4.891, 10.498, 9.872], [4.147, 9.23, 9.179], [4.476, 4.385, 12.44], [8.556, 4.02, 8.359], [9.779, 0.637, 7.546], [4.88, 0.973, 12.316], [7.729, 7.023, 11.481], [2.232, 6.563, 5.541], [0.399, 2.191, 10.233], [5.481, 5.247, 9.444], [9.342, 9.121, 11.916], [8.458, 3.148, 9.721], [9.217, 7.568, 11.398], [7.074, 5.351, 5.111], [8.817, 5.601, 8.682], [9.789, 3.904, 11.854], [9.993, 3.36, 5.873], [0.539, 5.308, 10.059], [2.688, 1.092, 10.828], [3.708, 4.437, 5.586], [0.62, 10.154, 9.49], [3.584, 1.677, 6.194], [1.771, 4.906, 12.298], [7.146, 3.866, 5.78], [3.154, 4.362, 10.123], [2.964, 8.716, 10.184], [8.497, 10.123, 9.628], [3.189, 8.137, 11.73], [5.812, 2.971, 5.549], [4.529, 4.468, 15.529], [0.566, 6.877, 23.604], [7.569, 6.876, 23.597], [4.069, 0.258, 22.127], [5.818, 2.922, 23.227], [7.568, 0.26, 22.128], [5.818, 4.393, 21.834], [9.32, 6.921, 21.642], [9.317, 2.922, 23.234], [5.407, 6.985, 14.253], [3.629, 7.649, 16.682], [7.517, 0.754, 20.028], [0.796, 9.644, 17.557], [5.819, 6.92, 21.642], [9.319, 4.393, 21.843], [6.315, 5.756, 15.717], [10.087, 8.437, 16.164], [4.084, 5.839, 19.983], [5.718, 0.457, 15.933], [7.569, 5.507, 22.124], [7.564, 4.07, 23.654], [0.593, 5.675, 20.001], [0.568, 5.509, 22.13], [8.35, 8.874, 16.87], [4.008, 0.432, 20.043], [7.862, 8.052, 18.663], [0.778, 4.392, 18.272], [2.364, 1.648, 19.496], [9.736, 5.793, 17.821], [6.148, 3.399, 18.468], [2.315, 1.673, 21.645], [2.317, 9.646, 21.843], [9.381, 1.313, 19.453], [0.187, 0.857, 15.932], [0.644, 0.37, 20.005], [0.566, 0.26, 22.13], [5.82, 1.67, 21.644], [8.935, 1.829, 15.928], [2.314, 6.924, 21.646], [2.394, 3.158, 17.775], [4.068, 5.508, 22.126], [3.973, 2.896, 19.753], [4.07, 6.874, 23.6], [7.254, 7.591, 15.726], [9.317, 9.644, 21.838], [4.069, 4.067, 23.653], [3.656, 8.144, 18.631], [5.819, 9.642, 21.838], [5.636, 1.652, 19.523], [8.485, 2.364, 17.857], [7.614, 5.835, 19.985], [0.568, 1.627, 23.605], [9.433, 10.275, 18.087], [9.288, 6.826, 19.474], [2.318, 2.922, 23.23], [7.802, 10.52, 15.967], [7.567, 9.318, 23.655], [0.565, 9.32, 23.655], [4.118, 1.468, 15.155], [-0.151, 3.678, 16.615], [2.293, 7.024, 19.564], [2.317, 8.172, 23.231], [4.069, 9.317, 23.654], [0.568, 4.07, 23.657], [0.651, 8.133, 18.962], [7.568, 1.627, 23.604], [7.759, 4.61, 16.593], [4.067, 1.625, 23.599], [2.318, 4.394, 21.841], [9.317, 1.673, 21.648], [5.818, 8.17, 23.227], [9.317, 8.171, 23.228], [5.034, 8.924, 16.12], [2.111, 1.894, 16.01], [6.013, 6.165, 12.439], [1.824, 3.835, 14.927], [8.645, 4.472, 14.265], [5.279, 6.299, 17.39], [5.88, 7.171, 19.435], [6.79, 2.127, 15.226], [0.214, 4.02, 15.068], [2.68, 6.371, 15.281], [9.815, 5.458, 14.941], [5.958, 8.317, 14.944], [7.104, 4.83, 13.881], [6.068, 9.724, 14.077], [0.947, 7.445, 14.662], [9.321, 5.039, 16.503], [4.197, 4.399, 18.258], [9.377, 3.103, 14.417], [2.958, 4.865, 15.2], [2.205, 0.538, 17.789], [2.056, 8.739, 16.162], [5.587, 0.684, 17.808], [2.326, 5.817, 17.947], [5.239, 2.989, 14.1], [7.441, 3.524, 17.718], [10.202, 6.542, 12.27], [0.388, 2.828, 19.421]]}, "notes_on_the_results": {"known_limit": "Where our DFT code holds a lanthanide's 4f shell in the core, it uses pslibrary's PAW files with an added f projector. That projector was set by agreement with VASP, so a repeat in VASP isn't wholly independent. "}, "run_times": ["melt and quench of 2 cells with the learned potential PET-MAD, 64 runs (171 atoms): 2,297 to 5,352 s each on 4 vCPUs (AMD EPYC, Intel Xeon).", "r²SCAN relaxation in our DFT code, 128 runs (171 atoms): 134 to 730 s each on 16 vCPUs (AMD EPYC, Intel Xeon).", "HSE06 single point in our DFT code, 4 runs (171 atoms): 404 to 484 s each on 16 vCPUs (AMD EPYC)."]}